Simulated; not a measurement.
{"formula": "Pt7InBi2P2", "space_group": "I4/mmm", "property": "electric field gradients and quadrupole couplings", "method": {"name": "r²SCAN", "program": "dft", "known_error": "In our tests on 74 crystals, 83 quadrupole couplings of various elements lay typically 10% from the measured ones, and within 25% four times in five, though small ones can be far off."}, "notes": ["The gradients are for atoms at rest. Vzz is the tensor's principal value of largest size. A coupling is the size of eQVzz/h, for the isotope's tabulated quadrupole moment Q (Stone, IAEA, INDC(NDS)-0833, 2021, and for Bi arXiv:2503.19488). A site's number counts its element's sites in the structure's order. The gradients are calculated with harder PAW data than usual, which can change the gradients at elements other than Bi by about a tenth.", "Spin–orbit coupling is left out, which can move the gradients at and beside Pt, In and Bi. In our tests it moved some heavy elements' by next to nothing, and Bi's in Bi₂Se₃ by over half."], "caution": "Some of these results are doubtful; see the notes after them.", "structure": {"cell": {"a": 3.951, "c": 29.455}, "sites": [["Pt", "2a", 0, 0, 0], ["Pt", "4e", 0, 0, 0.1936], ["Pt", "8g", 0, 0.5, 0.0725], ["In", "2b", 0, 0, 0.5], ["Bi", "4e", 0, 0, 0.2899], ["P", "4e", 0, 0, 0.1158]], "relaxed_in": "r²SCAN", "starting_structure": "a calculated one from the Alexandria database"}, "values": {"sites": {"Pt1": {"Vzz_1e21_V_per_m2": null}, "Pt2": {"Vzz_1e21_V_per_m2": null}, "Pt3": {"Vzz_1e21_V_per_m2": null}, "In": {"Vzz_1e21_V_per_m2": 2.72, "asymmetry": 0.0, "isotope": "115In", "quadrupole_coupling_size_MHz": 50.8, "highest_NQR_line_MHz": 8.46}, "Bi": {"Vzz_1e21_V_per_m2": -21.8, "asymmetry": 0.0, "Vzz_axis": "along c (towards a neighbouring Pt)", "isotope": "209Bi", "quadrupole_coupling_size_MHz": 222, "highest_NQR_line_MHz": 37.1}, "P": {"Vzz_1e21_V_per_m2": -3.03, "asymmetry": 0.0}}}, "ground_state": {"method": "r²SCAN", "program": "dft", "energy_above_hull_meV_per_atom": 0, "magnetic_order": "none"}, "notes_on_the_results": {"notes": ["In 10²¹ V/m², Vzz comes out as −13.1 (asymmetry 0.00) at Pt1, −35.6 (asymmetry 0.00) at Pt2 and −10.5 (asymmetry 0.77) at Pt3. That isn't given as a value, since it's what is left of large parts that cancel, on which our codes have disagreed.", "At Bi, a coarser mesh of k-points changes the gradient by 14%.", "By Löwdin's projections, Bi's p orbital along the axis of Vzz holds 1.06 electrons, and the two across it 1.00 each on average. These counts move charge from anions to cations, so they compare only between sites with like neighbours, and to about 0.03 electron. In our tests an imbalance of under 0.2 electron followed the gradient poorly.", "At In and P, a coarser mesh of k-points may change the gradient by up to a quarter, or by 0.04 × 10²¹ V/m² where it is small."]}, "run_times": {"this_property": ["r²SCAN single point with electric field gradients (12 atoms, 1,024 k-points, 800 eV cutoff): 35 s on 16 vCPUs (AMD EPYC).", "r²SCAN single point with electric field gradients (12 atoms, 400 k-points, 800 eV cutoff): 55 s on 4 vCPUs (AMD EPYC).", "r²SCAN single point (12 atoms, 400 k-points): 33 s on 4 vCPUs (AMD EPYC).", "Together these used 15 vCPU-minutes."]}}